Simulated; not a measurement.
{"material": "P2₁/m TaSe₃(001) on P6₃/mmc TiSe(10-10)", "family": "joints between two conductors", "design": {"substrate": "TiSe", "film": "TaSe3", "fit": 1}, "method": "One abrupt interface between two stoichiometric slabs in vacuum, at 0 K, with the film strained to the substrate. Indices are on the axes of each space group's standard setting. Each crystal was relaxed beforehand in r²SCAN+rVV10 in VASP. The learned potential PET-MAD ranked its faces and endings, and with D3 chose the arrangement, and but for magnetic metals and some other magnets set the film's thinning and inner displacements and each slab's far face, which DFT holds as they are. r²SCAN+rVV10 in our DFT code (PAW, 480 eV, dipole correction) relaxed up to 6 Å on each side of the interface, and the same atoms of each slab alone, for up to three pairs of endings. The values are those of the pair with the highest work of separation less the cost of its two cuts, which is the potential's less what the bare slabs gain in DFT.", "check_against_measurements": {"summary": "The works were compared with published values for 30 pairs. The 6 pairs of solid elements, whose values rest on estimated surface energies, were 0.27 J/m² off (root mean square), but the 24 of a metal on a carbide, nitride or boride, mostly measured as liquid drops and then raised by 28% (the median by which the solid metals' calculated surface energies exceed their liquids' measured surface tensions), were 1.3 J/m² too high on average, and their differences hardly beat predicting none (1.15 against 1.26 J/m²). The work functions of 41 faces, nearly all of elements, were 0.31 eV off, and 0.11 eV too low on average. Works between other compounds, and the distance, are unchecked. About a fifth of the library was added after this comparison: most of its magnets, ordered alloys and semimetals, every crystal of over 24 atoms, and those with Pr, Nd or a noble gas.", "properties": {"work of separation": {"bar": "missed, with an error in a change of 1.18 J/m², against a bar of 0.45 and 1.44 for predicting no change", "least_change_taken_as_resolved": "1.45 J/m²"}, "contact potential": {"bar": "missed, with an error in a change of 0.41 eV, against a bar of 0.30 and 0.82 for predicting no change", "least_change_taken_as_resolved": "0.45 eV"}}}, "warnings": ["Nothing tests how far the two crystals would react in time, or whether this interface could be grown. Other faces, endings or oxygen contents can give very different values."], "caution": "Some of these results are doubtful; see the notes after them.", "substrate": {"formula": "TiSe", "space_group": "P6_3/mmc", "lattice_lengths_A": [3.415, 3.415, 6.753], "face": "(10-10)", "cells_in_the_ending": 1, "outer_planes_before_relaxing": "Se, Ti₂ at 1.0 Å, Se at 2.0 Å, Se at 3.0 Å", "on_the_relaxed_bare_face": "each element's outermost atom lies at a depth of 0.0 Å for Se and 1.3 Å for Ti", "bare_work_function_eV": 3.95}, "film": {"formula": "TaSe3", "space_group": "P2_1/m", "lattice_lengths_A": [9.876, 3.516, 10.539], "face": "(001)", "cells_in_the_ending": 1, "outer_planes_before_relaxing": "Se, Se₂ at 0.6 Å, Ta at 1.1 Å, Ta at 2.5 Å", "on_the_relaxed_bare_face": "each element's outermost atom lies at a depth of 0.0 Å for Se and 1.5 Å for Ta", "note": "The lattice lengths are the unstrained crystal's, and the bare levels the strained film's.", "bare_work_function_eV": 5.56}, "fit": "2 cells of TaSe₃(001) on 3 of TiSe(10-10), with [010] along [0001], in 69.2 Å² and 112 atoms; the film is strained by +3.7% and −4.0% in the plane and +0.7% along its normal", "values": {"work_of_separation_J_per_m2": 0.7, "shortest_distance_across_A": 2.69, "contact_potential_eV": 1.61}, "standard_errors": {}, "definitions": {"work_of_separation_J_per_m2": "The energy to part the interface into two relaxed slabs, with the film still strained.", "shortest_distance_across_A": "The shortest distance between an atom of the substrate and one of the film.", "contact_potential_eV": "The film's work function less the substrate's, on the bare faces that join."}, "search": ["the learned potential PET-MAD, with D3's dispersion, relaxed 32 placings, and has a work of separation of 0.75 J/m² for this one", "TiSe ends, before relaxing and in one cell of its face, in Se, Ti₂ at 1.0 Å, Se at 2.0 Å, Se at 3.0 Å", "TaSe₃ ends, before relaxing and in one cell of its face, in Se, Se₂ at 0.6 Å, Ta at 1.1 Å, Ta at 2.5 Å"], "other_endings": [], "bonding": "shortest distance across 2.69 Å (Se–Ti, the film's atom first); contacts within 1.17 times their covalent radii and 0.7 Å of both atoms' shortest: Se–Ti 5.8 per nm² at 2.69–3.07 Å, Ta–Se 1.4 per nm² at 2.75 Å", "structure": {"cell_A": [[0.0, 6.753, 0.0], [-10.244, 0.0, 0.0], [0.0, 0.0, 44.8]], "symbols": "Se Ti Ti Se Se Ti Ti Se Se Ti Ti Se Se Ti Ti Se Se Ti Ti Se Se Ti Ti Se Se Ti Ti Se Se Ti Ti Se Se Ti Ti Se Se Ti Ti Se Se Ti Ti Se Se Ti Ti Se Se Se Se Ta Ta Se Se Se Se Se Se Ta Ta Se Se Se Se Se Se Ta Ta Se Se Se Se Se Se Ta Ta Se Se Se Se Se Se Ta Ta Se Se Se Se Se Se Ta Ta Se Se Se Se Se Se Ta Ta Se Se Se Se Se Se Ta Ta Se Se Se", "substrate_atoms": 48, "positions_from_the_learned_potential_A": [[-6.83, 1.69, 6.7], [-5.12, 0.2, 7.98], [-5.12, 3.18, 7.98], [-3.42, 5.07, 8.57], [-5.13, 1.69, 9.89], [-3.42, 6.71, 10.69], [-3.42, 3.42, 10.69], [-5.12, 5.07, 11.69], [-6.85, 1.69, 12.7], [-5.16, 0.04, 13.67], [-5.15, 3.34, 13.67], [-3.41, 5.08, 14.42], [-5.15, 1.69, 15.74], [-6.77, 6.67, 16.61], [-6.78, 3.46, 16.59], [-5.02, 5.06, 17.45], [-3.42, 1.69, 6.7], [-1.71, 0.2, 7.98], [-1.71, 3.18, 7.98], [-0.0, 5.07, 8.57], [-1.71, 1.69, 9.89], [-0.0, 6.71, 10.69], [-0.0, 3.42, 10.69], [-1.71, 5.07, 11.69], [-3.42, 1.69, 12.69], [-1.68, 0.05, 13.65], [-1.7, 3.33, 13.66], [-0.0, 5.07, 14.58], [-1.68, 1.69, 15.74], [-3.42, 6.65, 16.3], [-3.42, 3.48, 16.27], [-1.83, 5.06, 17.43], [-0.0, 1.69, 6.7], [-8.54, 0.2, 7.98], [-8.54, 3.18, 7.98], [-6.83, 5.07, 8.57], [-8.54, 1.69, 9.89], [-6.83, 6.71, 10.69], [-6.83, 3.42, 10.69], [-8.54, 5.07, 11.69], [-10.22, 1.7, 12.7], [-8.53, 0.03, 13.72], [-8.52, 3.34, 13.74], [-6.82, 5.07, 14.63], [-8.53, 1.68, 15.82], [-0.03, 6.65, 16.54], [-0.02, 3.47, 16.54], [-8.51, 5.07, 17.53], [-4.77, 1.71, 38.1], [-7.9, 1.7, 37.32], [-0.48, 0.01, 37.07], [-5.99, 0.02, 36.62], [-9.81, 1.7, 35.31], [-4.97, 1.71, 34.92], [-1.54, 0.01, 34.81], [-7.95, 0.01, 34.58], [-9.78, 1.7, 32.56], [-5.95, 1.7, 32.4], [-2.47, 6.75, 32.19], [-7.91, 0.01, 31.85], [-1.49, 1.7, 30.45], [-6.96, 1.65, 30.1], [-9.8, 0.0, 29.83], [-3.18, 0.01, 29.37], [-1.19, 1.69, 27.63], [-4.82, 1.69, 27.16], [-7.65, 0.05, 26.89], [-2.89, 0.01, 26.55], [-6.71, 1.7, 25.14], [-1.91, 1.7, 24.81], [-8.68, 0.0, 24.59], [-4.83, 6.75, 24.42], [-6.66, 1.68, 22.4], [-2.79, 1.68, 22.28], [-9.61, 6.7, 22.08], [-4.76, 0.01, 21.68], [-8.68, 1.68, 20.43], [-3.85, 1.68, 19.88], [-6.81, 0.06, 19.56], [-0.06, 0.14, 19.18], [-4.77, 5.09, 38.1], [-7.9, 5.08, 37.32], [-0.48, 3.39, 37.07], [-5.99, 3.4, 36.62], [-9.81, 5.08, 35.31], [-4.97, 5.08, 34.92], [-1.54, 3.39, 34.81], [-7.95, 3.39, 34.58], [-9.78, 5.07, 32.56], [-5.95, 5.08, 32.4], [-2.47, 3.37, 32.19], [-7.91, 3.38, 31.85], [-1.49, 5.07, 30.45], [-6.96, 5.03, 30.1], [-9.8, 3.38, 29.83], [-3.18, 3.39, 29.37], [-1.19, 5.07, 27.63], [-4.82, 5.07, 27.16], [-7.65, 3.43, 26.89], [-2.89, 3.38, 26.55], [-6.71, 5.07, 25.14], [-1.91, 5.08, 24.81], [-8.68, 3.38, 24.59], [-4.83, 3.37, 24.42], [-6.65, 5.06, 22.34], [-2.84, 5.06, 22.29], [-9.61, 3.41, 22.08], [-4.76, 3.35, 21.68], [-8.7, 5.06, 20.27], [-3.8, 5.06, 20.02], [-6.81, 3.3, 19.56], [-0.05, 3.22, 19.17]], "relaxed_positions_A": [[-6.83, 1.69, 6.7], [-5.12, 0.2, 7.98], [-5.12, 3.18, 7.98], [-3.42, 5.07, 8.57], [-5.13, 1.69, 9.89], [-3.42, 6.71, 10.69], [-3.42, 3.42, 10.69], [-5.12, 5.07, 11.69], [-6.85, 1.69, 12.74], [-5.14, 0.04, 13.76], [-5.14, 3.34, 13.76], [-3.42, 5.07, 14.47], [-5.15, 1.69, 15.8], [-6.79, 6.63, 16.57], [-6.8, 3.49, 16.56], [-5.04, 5.06, 17.46], [-3.42, 1.69, 6.7], [-1.71, 0.2, 7.98], [-1.71, 3.18, 7.98], [-0.0, 5.07, 8.57], [-1.71, 1.69, 9.89], [-0.0, 6.71, 10.69], [-0.0, 3.42, 10.69], [-1.71, 5.07, 11.69], [-3.42, 1.69, 12.72], [-1.69, 0.04, 13.76], [-1.7, 3.34, 13.76], [0.0, 5.07, 14.61], [-1.69, 1.69, 15.8], [-3.42, 6.65, 16.32], [-3.42, 3.48, 16.32], [-1.83, 5.06, 17.48], [-0.0, 1.69, 6.7], [-8.54, 0.2, 7.98], [-8.54, 3.18, 7.98], [-6.83, 5.07, 8.57], [-8.54, 1.69, 9.89], [-6.83, 6.71, 10.69], [-6.83, 3.42, 10.69], [-8.54, 5.07, 11.69], [-10.23, 1.69, 12.74], [-8.54, 0.04, 13.84], [-8.53, 3.33, 13.85], [-6.84, 5.07, 14.62], [-8.54, 1.68, 15.88], [-0.02, 6.62, 16.59], [-0.02, 3.5, 16.58], [-8.51, 5.06, 17.59], [-4.76, 1.71, 38.18], [-7.9, 1.7, 37.4], [-0.48, 0.01, 37.15], [-5.98, 0.02, 36.7], [-9.8, 1.7, 35.39], [-4.97, 1.71, 35.0], [-1.53, 0.01, 34.9], [-7.94, 0.01, 34.66], [-9.78, 1.7, 32.65], [-5.94, 1.7, 32.48], [-2.46, 6.75, 32.27], [-7.9, 0.01, 31.93], [-1.48, 1.69, 30.54], [-6.95, 1.65, 30.18], [-9.79, 0.0, 29.92], [-3.17, 0.01, 29.45], [-1.18, 1.69, 27.71], [-4.81, 1.69, 27.25], [-7.64, 0.05, 26.97], [-2.88, 0.01, 26.63], [-6.7, 1.7, 25.22], [-1.9, 1.7, 24.9], [-8.67, 0.0, 24.67], [-4.83, 6.75, 24.51], [-6.64, 1.68, 22.46], [-2.8, 1.69, 22.41], [-9.59, 6.7, 22.16], [-4.74, 0.02, 21.75], [-8.68, 1.68, 20.48], [-3.89, 1.68, 19.92], [-6.82, 0.05, 19.63], [-0.08, 0.13, 19.27], [-4.76, 5.09, 38.18], [-7.9, 5.08, 37.4], [-0.48, 3.39, 37.15], [-5.98, 3.4, 36.7], [-9.8, 5.08, 35.39], [-4.97, 5.08, 35.0], [-1.53, 3.39, 34.9], [-7.94, 3.39, 34.66], [-9.78, 5.07, 32.65], [-5.94, 5.08, 32.48], [-2.46, 3.37, 32.27], [-7.9, 3.38, 31.93], [-1.48, 5.07, 30.54], [-6.95, 5.03, 30.18], [-9.79, 3.38, 29.92], [-3.17, 3.39, 29.45], [-1.18, 5.07, 27.71], [-4.81, 5.07, 27.25], [-7.64, 3.43, 26.97], [-2.88, 3.38, 26.63], [-6.7, 5.07, 25.22], [-1.9, 5.08, 24.9], [-8.67, 3.38, 24.67], [-4.83, 3.37, 24.51], [-6.63, 5.06, 22.42], [-2.83, 5.07, 22.37], [-9.59, 3.4, 22.16], [-4.74, 3.35, 21.75], [-8.69, 5.06, 20.33], [-3.81, 5.06, 20.07], [-6.82, 3.32, 19.63], [-0.08, 3.24, 19.26]], "largest_force_eV_per_A": 0.04}, "notes_on_the_results": {"warnings": ["The calculated cell of TiSe differs in shape from its measured one by over 5%, so the fit and the strains may not be the real crystal's."]}, "run_times": ["structure search with the learned potential PET-MAD and D3 (112 atoms): 156 s on 16 vCPUs (AMD EPYC).", "r²SCAN+rVV10 relaxation of a slab in our DFT code, 3 runs (48 to 112 atoms): 90 to 459 s each on 16 vCPUs (AMD EPYC, Intel Xeon).", "r²SCAN+rVV10 single point of a slab in our DFT code, 3 runs (48 to 112 atoms): 126 to 415 s each on 16 vCPUs (AMD EPYC)."]}